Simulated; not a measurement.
{"formula": "CaMg2Pd4Sn", "space_group": "R-3m", "property": "Bader charges", "method": {"name": "r²SCAN, with Bader's analysis of the density", "program": "our DFT code", "known_error": "In our tests on over 100 crystals, our DFT code's and VASP's mean charges of an element differed by 0.01 e in the median, and by about 0.3 e at most, in perchlorates, where our DFT code's match a calculation with all the electrons."}, "notes": ["Sites are numbered by element in the order of the structure's list, and are given only where an element's atoms differ by 0.05 e or more.", "A Bader charge is not an oxidation state: in a salt it's usually smaller, and in an alloy it also counts how the atoms share the space.", "Our own script averages the atoms' charges, and gives any maximum of the density on a bond between two like atoms of a non-metal or metalloid to those atoms.", "Electrons between the atoms, as in an electride, count as an atom's unless the density has a maximum there.", "The values leave out spin–orbit coupling."], "structure": {"cell": {"a": 4.64, "c": 22.69}, "sites": [["Ca", "3a", 0, 0, 0], ["Mg", "6c", 0, 0, 0.25], ["Pd", "6c", 0, 0, 0.1303], ["Pd", "6c", 0, 0, 0.3818], ["Sn", "3b", 0, 0, 0.5]], "relaxed_in": "r²SCAN", "starting_structure": "a calculated one from the Alexandria database"}, "values": {"mean_charges_e": {"Ca": 1.33, "Mg": 1.56, "Pd": -1.21, "Sn": 0.38}, "charges_of_unlike_sites_e": {"Pd1": -1.01, "Pd2": -1.4}, "mean_basin_volumes_Å3": {"Ca": 12.1, "Mg": 6.1, "Pd": 24.5, "Sn": 18.7}}, "ground_state": {"method": "r²SCAN", "program": "our DFT code", "energy_above_hull_meV_per_atom": 94, "magnetic_order": "none"}, "run_times": {"this_property": ["Our DFT code, r²SCAN single point with Bader charges (8 atoms, 784 k-points): 25 s on 4 vCPUs (Intel Xeon)."]}}